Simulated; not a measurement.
{"formula": "MoO2", "space_group": "P4_2/mnm", "property": "Bader charges", "method": {"name": "r²SCAN+U (U = 2.7 eV on Mo), with Bader's analysis of the density", "program": "our DFT code", "known_error": "In our tests on over 100 crystals, our DFT code's and VASP's mean charges of an element differed by 0.01 e in the median, and by about 0.3 e at most, in perchlorates, where our DFT code's match a calculation with all the electrons."}, "notes": ["A Bader charge is not an oxidation state: in a salt it's usually smaller, and in an alloy it also counts how the atoms share the space.", "Our own script averages the atoms' charges, and gives any maximum of the density on a bond between two like atoms of a non-metal or metalloid to those atoms.", "Electrons between the atoms, as in an electride, count as an atom's unless the density has a maximum there.", "The remaining notes are on the crystal's structure and ground state.", "r²SCAN+U can choose the wrong magnetic order, or give one to a crystal that really has none."], "caution": "The crystal's structure or ground state is in some doubt; see the notes after the results.", "structure": {"cell": {"a": 4.654, "c": 3.202}, "sites": [["Mo", "2a", 0, 0, 0], ["O", "4f", 0.3034, 0.3034, 0]], "relaxed_in": "r²SCAN+U (U = 2.7 eV on Mo)", "starting_structure": "a calculated one from the Materials Project"}, "values": {"mean_charges_e": {"Mo": 2.37, "O": -1.18}, "mean_basin_volumes_Å3": {"Mo": 10.7, "O": 12.0}}, "ground_state": {"method": "r²SCAN+U", "program": "our DFT code", "energy_above_hull_meV_per_atom": 0, "magnetic_order": "ferromagnetic"}, "notes_on_the_results": {"notes": ["The remaining notes are on the crystal's structure and ground state.", "One compound that might be among its lowest competing phases, Mo₄O₁₁ (from the Materials Project, space group Pna2_1, with 60 atoms in its primitive cell), went uncalculated, so the energy above the hull may be too low.", "Learned potentials relaxed some other structures of this formula and put them higher, and DFT didn't calculate them, so one may still be lower.", "The crystal comes out as a metal with its U, which suits insulators: a U favours moments, and an order of charges or orbitals that would open a gap can be missed.", "A U works against bonds between atoms of Mo or W, and favours moments in their place: in our tests with r²SCAN, it removed the pairs of MoO₂'s measured structure, and took the real La₂Mo₂O₇ from 9 to 67 meV per atom above the hull. Here such atoms have moments and lie near enough to bond, so those moments, the structure and any gap may be false, and the crystal may seem more stable than it is."]}, "run_times": {"this_property": ["Our DFT code, r²SCAN+U single point with Bader charges (6 atoms, 1,296 k-points, spin-polarised): 19 s on 4 vCPUs (AMD EPYC)."]}}